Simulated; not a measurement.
{"formula": "SiSeS", "space_group": "Ima2", "property": "quasiparticle band gap", "method": {"name": "G₀W₀ from r²SCAN, without phonons or spin–orbit coupling, but for the values that name the coupling", "program": "dft", "known_error": "In our tests on 44 semiconductors without heavy atoms, none an oxide, G₀W₀ from r²SCAN missed the measured band gap by 0.15 eV on average, and was more often too wide."}, "notes": ["For the gap with spin–orbit coupling, each band edge is moved as the coupling moves it in r²SCAN.", "Excitons absorb light below this gap: by some tens of meV in a covalent semiconductor, by up to several tenths of an eV in an oxide, and by 1 to 4 eV where molecular ions or separate groups, such as NO₂⁻ or VO₄³⁻, hold them.", "The DFT code gives the quasiparticle levels, and our own scripts extrapolate them in plane waves and k-points and interpolate them onto a denser mesh of k-points.", "Coordinates of k are in the reciprocal axes of the conventional cell."], "caution": "Some of these results are doubtful; see the notes after them.", "values": {"band_gap_eV": 4.21, "gap_type": "indirect", "valence_top_at": "near k = (0, 0, 0.57)", "conduction_bottom_at": "zone-boundary point k = (0, 1, 0)", "least_direct_gap_eV": 4.48, "least_direct_gap_at": "zone-boundary point k = (0, 1, 0)", "numerical_error_eV": 0.06, "quasiparticle_weight_at_valence_top": 0.78, "quasiparticle_weight_at_conduction_bottom": 0.81, "gap_between_the_same_states_in_r²SCAN_eV": 2.57, "gap_between_the_same_states_with_bare_exchange_eV": 9.3, "band_gap_with_spin_orbit_eV": 4.2, "least_direct_gap_with_spin_orbit_eV": 4.47}, "structure": {"cell": {"a": 5.67, "b": 9.736, "c": 5.747}, "sites": [["Si", "4a", 0, 0, 0], ["Se", "4b", 0.25, 0.1278, 0.2209], ["S", "4b", 0.25, 0.6118, 0.2947]], "relaxed_in": "r²SCAN+rVV10", "starting_structure": "a calculated one from the Open Quantum Materials Database"}, "ground_state": {"method": "r²SCAN+rVV10", "program": "dft", "energy_above_hull_meV_per_atom": 18, "band_gap_eV": 2.54, "magnetic_order": "none"}, "notes_on_the_results": {"notes": ["Those differ slightly, which adds to the error of any difference between the runs, and can by itself fail a check.", "G₀W₀ starts from r²SCAN without rVV10, whose gap on this structure is 2.57 eV.", "On 32 k-points, with the screening and the empty bands cut off at 100 eV, G₀W₀'s gap is an unconverged 4.03 eV. Extrapolating the mesh, from 16 and 32 points, changes that by +0.02 eV. Extrapolating the basis, by runs with harder PAW files and cutoffs of up to 260 eV on a coarser mesh, and by a remainder that is fitted to higher cutoffs in small cells, changes it by +0.15 eV. An edge lies between the mesh's points, where the correction is interpolated. The numerical error is about ±0.06 eV, mostly from the basis.", "Spin–orbit coupling changes r²SCAN's gap by under 0.02 eV."]}, "run_times": {"this_property": ["G₀W₀@r²SCAN quasiparticle energies with their ground state, 3 runs (6 atoms, 386 bands, 100 eV screening cutoff): from 11 s (4 k-points) to 24 s (32 k-points) on 4 vCPUs (AMD EPYC), summing to 50 s.", "G₀W₀@r²SCAN quasiparticle energies with their ground state, 3 runs (6 atoms, 4 k-points): from 36 s (414 bands, 105 eV screening cutoff) to 10 min (1,536 bands, 260 eV screening cutoff) on 4 vCPUs (AMD EPYC), summing to 13 min.", "r²SCAN+rVV10 single point with band energies, 2 runs (6 atoms, 72 k-points): 9 s (bands at 4 k-points) and 11 s (bands at 9 k-points) on 4 vCPUs (AMD EPYC).", "r²SCAN single point, 2 runs (6 atoms): 6 s (72 k-points) and 9 s (245 k-points) on 4 vCPUs (AMD EPYC).", "r²SCAN single point with band energies, 2 runs (6 atoms, 72 k-points): 7 s (bands at 11 k-points) and 11 s (bands at 78 k-points) on 4 vCPUs (AMD EPYC).", "r²SCAN+SOC single point with band energies (6 atoms, 72 k-points, with a search for the band edges over many further k-points): 7 s on 16 vCPUs (AMD EPYC).", "r²SCAN single point with band energies (6 atoms, 72 k-points, bands at 4 k-points): 8 s on 4 vCPUs (AMD EPYC).", "Together these used 60 vCPU-minutes."]}}